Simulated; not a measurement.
{"formula": "Cd5(BO3)3F", "space_group": "Cm", "property": "Seebeck coefficient against doping and temperature", "of": {"carriers": "electrons"}, "method": {"name": "Boltzmann equation at a constant relaxation time, on HSE06's bands with spin–orbit coupling, as our own script fitted them to its levels and r²SCAN's", "program": "The DFT code and BoltzTraP2 26.3.1", "known_error": "In our only tests with gaps over 1 eV in r²SCAN, on three oxides and TiCoSb, whose gaps reach 2.2 eV, it fell short of all 14 measured coefficients, typically by a third."}, "notes": ["BoltzTraP2 interpolated the bands from 148 k-points that symmetry leaves distinct, and misses further points near the edges by about 1 meV.", "Each mass is that of one parabolic band with as many electrons and the same conductivity or Seebeck coefficient.", "The values without an axis are for grains of all orientations side by side. In so low a symmetry the axes are the conductivity's principal ones, which are found anew at each doping and temperature.", "While one sign of carrier conducts, the coefficient depends on how the relaxation time changes with energy, and not on its length. The second set of values has scattering in proportion to the density of states, which in doped crystals missed measurements by more, nearly always falling short, and sometimes had the wrong sign.", "The highest power factor is sought among the dopings of 10¹⁷ to 10²¹ per cm³ that give the coefficient the carriers' own sign, and leave the Fermi level within 0.5 eV of the gap.", "Doping only moves the Fermi level in the static crystal's bands, which is crude at 10²¹ per cm³. Phonon drag and polarons are left out, and whether the crystal can be so doped or so heated isn't calculated.", "The remaining notes are on the crystal's structure and ground state.", "The gap of an oxide of Zn, Cd, In or tetravalent Sn in r²SCAN is often half the real one."], "caution": "Some of these results are doubtful; see the notes after them.", "structure": {"cell": {"a": 8.039, "b": 15.888, "c": 3.431, "beta": 99.59}, "sites": [["Cd", "2a", 0, 0, 0], ["Cd", "4b", 0.1076, 0.3813, 0.2874], ["Cd", "4b", 0.2296, 0.1765, 0.6274], ["B", "2a", 0.3512, 0, 0.6775], ["B", "4b", 0.4106, 0.3032, 0.0453], ["O", "2a", 0.1794, 0, 0.5796], ["O", "4b", 0.0497, 0.1448, 0.0613], ["O", "4b", 0.2552, 0.3263, 0.8391], ["O", "4b", 0.4215, 0.2273, 0.2394], ["O", "4b", 0.4373, 0.0753, 0.7259], ["F", "2a", 0.7947, 0, 0.395]], "relaxed_in": "r²SCAN", "starting_structure": "a measured one from the Crystallography Open Database"}, "values": {"net_doping_per_cm3": [1e+18, 1e+19, 1e+20, 1e+21], "seebeck_coefficient_microvolt_per_K": {"300 K": [-374, -186, -56, null], "600 K": [-465, -270, -104, null], "900 K": [-518, -322, -143, null]}, "seebeck_coefficient_with_scattering_by_density_of_states_microvolt_per_K": {"300 K": [-326, -146, -36, null], "600 K": [-416, -224, -71, null], "900 K": [-469, -274, -103, null]}, "seebeck_coefficient_by_axis_microvolt_per_K": {"best conducting": {"300 K": [-374, -186, -56, null], "600 K": [-464, -270, -104, null], "900 K": [-518, -321, -142, null]}, "second": {"300 K": [-374, -186, -56, null], "600 K": [-465, -270, -104, null], "900 K": [-518, -322, -143, null]}, "third": {"300 K": [-375, -187, -56, null], "600 K": [-466, -271, -105, null], "900 K": [-520, -323, -144, null]}}, "conductivity_over_relaxation_time_1e18_per_ohm_m_s": {"300 K": [0.07, 0.7, 6.6, null], "600 K": [0.068, 0.68, 6.6, null], "900 K": [0.067, 0.66, 6.4, null]}, "conductivity_over_relaxation_time_by_axis_1e18_per_ohm_m_s": {"best conducting": {"300 K": [0.075, 0.74, 7.0, null], "600 K": [0.072, 0.72, 6.9, null], "900 K": [0.071, 0.7, 6.8, null]}, "second": {"300 K": [0.068, 0.68, 6.5, null], "600 K": [0.067, 0.66, 6.4, null], "900 K": [0.065, 0.65, 6.3, null]}, "third": {"300 K": [0.067, 0.67, 6.4, null], "600 K": [0.066, 0.65, 6.3, null], "900 K": [0.064, 0.64, 6.3, null]}}, "fermi_level_above_the_conduction_band_bottom_eV": {"300 K": [-0.05, 0.03, 0.19, null], "600 K": [-0.15, -0.02, 0.18, null], "900 K": [-0.27, -0.09, 0.16, null]}, "conductivity_mass_in_electron_masses": {"300 K": [0.4, 0.41, 0.42, null], "600 K": [0.41, 0.41, 0.43, null], "900 K": [0.42, 0.42, 0.44, null]}, "seebeck_mass_in_electron_masses": {"300 K": [0.4, 0.4, 0.41, null], "600 K": [0.4, 0.4, 0.41, null], "900 K": [0.4, 0.41, 0.41, null]}, "highest_power_factor_over_relaxation_time_1e10_W_per_m_K2_s": {"300 K": 2.6, "600 K": 7.3, "900 K": 13}, "doping_at_that_power_factor_per_cm3": {"300 K": 2e+19, "600 K": 6e+19, "900 K": 1e+20}, "seebeck_coefficient_at_that_power_factor_microvolt_per_K": {"300 K": -130, "600 K": -132, "900 K": -133}, "gap_of_these_bands_eV": 3.38}, "ground_state": {"method": "r²SCAN", "program": "dft", "energy_above_hull_meV_per_atom": 1, "magnetic_order": "none"}, "notes_on_the_results": {"notes": ["The bands are r²SCAN's, corrected by a fit to HSE06's own levels at 39 k-points. Near the edges the fit misses a point that is left out of it by about 2 meV, on average.", "The bands have a gap of 3.38 eV, against a gap of 2.26 eV in r²SCAN with spin–orbit coupling.", "Within 0.3 eV of their bottom, the conduction bands have minima at Γ (one valley).", "A null Seebeck coefficient at one doping is where the Fermi level would lie over 0.5 eV beyond the gap, which wasn't calculated."]}, "run_times": {"this_property": ["r²SCAN+SOC single point with band energies, 4 runs (18 atoms, 48 k-points): from 19 s (bands at 9 k-points) to 40 s (bands at 64 k-points) on 16 vCPUs (AMD EPYC), summing to 2.0 min.", "Gaussian-process model of a hybrid's correction to the bands, 3 runs: 1 to 2 s each on 4 vCPUs (AMD EPYC), summing to 5 s.", "HSE06+SOC single point with band energies, 3 runs (18 atoms, 20 k-points, light settings): from 2.6 min (bands at 9 k-points) to 2.8 min (bands at 12 k-points) on 16 vCPUs (AMD EPYC), summing to 8.1 min.", "BoltzTraP2, band interpolation and Boltzmann transport (18 atoms, 18 bands, 148 irreducible k-points): 8 s on 4 vCPUs (AMD EPYC).", "BoltzTraP2, band interpolation and search for valleys (18 atoms, 18 bands, 148 irreducible k-points): 4 s on 4 vCPUs (AMD EPYC).", "Together these used 2.7 vCPU-hours."]}}